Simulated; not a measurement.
{"formula": "Na2Pb3Cl8", "space_group": "C2/m", "property": "spin–orbit splittings at the band edges", "method": {"name": "r²SCAN with spin–orbit coupling", "program": "dft", "known_error": "In our tests on 11 semiconductors with no atom heavier than tellurium, r²SCAN's split-off energies were typically 5% under the measured ones (in Carrier and Wei, arXiv:cond-mat/0403409), while its gaps are usually too narrow, and its spin splittings have had only one test against measurement (Sakano et al., arXiv:1205.3005)."}, "notes": ["The bands, and so the gap, were made self-consistent with spin–orbit coupling, with no atom moved.", "The crystal has an inversion, which with time reversal keeps every level twofold, so no band's spins are split.", "The ground state's gap with the coupling is from another run, whose band edges were sought in another way.", "Coordinates of k are in the reciprocal axes of the conventional cell.", "The remaining notes are on the crystal's structure and ground state.", "Without spin–orbit coupling, the gap in r²SCAN+rVV10 of a halide of Tl or Pb is typically about 10% too narrow.", "With spin–orbit coupling a gap in r²SCAN+rVV10 is usually too narrow, so it needn't be nearer the real one than the gap without."], "caution": "The crystal's structure or ground state is in some doubt; see the notes after the results.", "values": {"r²SCAN_gap_without_the_coupling_eV": 3.87, "r²SCAN_gap_with_the_coupling_eV": 3.33, "valence_top_at": "zone-boundary point k = (1, 0, 0)", "conduction_bottom_at": "zone-boundary point k = (1, 0, 0)", "valence_spin_splitting_meV": 0, "valence_spin_splitting_coefficient_α_eV_Å": 0, "conduction_spin_splitting_meV": 0, "conduction_spin_splitting_coefficient_α_eV_Å": 0}, "structure": {"cell": {"a": 12.776, "b": 8.362, "c": 7.131, "beta": 91.79}, "sites": [["Na", "4i", 0.2843, 0, 0.9933], ["Pb", "2a", 0, 0, 0], ["Pb", "4h", 0, 0.2524, 0.5], ["Cl", "4i", 0.1357, 0, 0.3271], ["Cl", "4i", 0.3875, 0, 0.664], ["Cl", "8j", 0.136, 0.231, 0.8343]], "relaxed_in": "r²SCAN+rVV10", "starting_structure": "a calculated one from the Alexandria database"}, "ground_state": {"method": "r²SCAN+rVV10", "program": "dft", "energy_above_hull_meV_per_atom": 86, "magnetic_order": "none"}, "notes_on_the_results": {"notes": ["Without the coupling, neither edge is a threefold level that lies clear of the other bands, so no split-off energy is given.", "The remaining notes are on the crystal's structure and ground state.", "The crystal's relaxation moved far from the starting structure."]}, "run_times": {"this_property": ["r²SCAN single point (13 atoms, 30 k-points): 13 s on 4 vCPUs (Intel Xeon).", "r²SCAN single point (13 atoms, 135 k-points): 10 s on 16 vCPUs (Intel Xeon).", "r²SCAN single point with band energies (13 atoms, 30 k-points, bands at 66 k-points): 8 s on 16 vCPUs (Intel Xeon).", "r²SCAN single point with band energies (13 atoms, 30 k-points, bands at 5 k-points): 16 s on 4 vCPUs (Intel Xeon).", "r²SCAN+SOC single point with band energies (13 atoms, 30 k-points, with a search for the band edges over many further k-points): 23 s on 16 vCPUs (Intel Xeon).", "Together these used 13 vCPU-minutes."]}}